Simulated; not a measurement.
{"formula": "C14H16S4", "space_group": "P-1", "property": "effective masses", "method": {"name": "r²SCAN+rVV10 without spin–orbit coupling or phonons, as the bare bands' conductivity masses, averaged over each edge's carriers at 300 K", "program": "The DFT code and BoltzTraP2 26.3.1"}, "notes": ["A carrier's mass is the harmonic mean over directions.", "The distance to the next band is the least at one k-point, among the states within 0.1 eV of the edge.", "Values are capped at 50 mₑ. A heavier mass is only rough, and the interpolation's noise can make it far too light.", "The remaining notes are on the crystal's structure and ground state.", "In a crystal of molecules, the gap in r²SCAN+rVV10 was typically 35 to 45% narrower than by G₀W₀ in our tests."], "structure": {"cell": {"a": 5.116, "b": 10.332, "c": 13.346, "alpha": 107.55, "beta": 98.89, "gamma": 89.58}, "sites": [["C", "2i", 0.0497, 0.2871, 0.1076], ["C", "2i", 0.0544, 0.9486, 0.516], ["C", "2i", 0.0462, 0.509, 0.2364], ["C", "2i", 0.0823, 0.4389, 0.1207], ["C", "2i", 0.1403, 0.5867, 0.7409], ["C", "2i", 0.1717, 0.7202, 0.8286], ["C", "2i", 0.2591, 0.5575, 0.6546], ["C", "2i", 0.2415, 0.9355, 0.3452], ["C", "2i", 0.3467, 0.9659, 0.1742], ["C", "2i", 0.3625, 0.8965, 0.2594], ["C", "2i", 0.4307, 0.2456, 0.8811], ["C", "2i", 0.4435, 0.1026, 0.8929], ["C", "2i", 0.459, 0.2217, 0.7641], ["C", "2i", 0.4443, 0.4367, 0.4837], ["H", "2i", -0.0749, 0.4677, 0.0669], ["H", "2i", 0.0279, 0.3884, 0.7506], ["H", "2i", -0.0052, 0.776, 0.9754], ["H", "2i", 0.1614, 0.8083, 0.799], ["H", "2i", 0.149, 0.9494, 0.1255], ["H", "2i", 0.2318, 0.2523, 0.1438], ["H", "2i", 0.2356, 0.52, 0.2903], ["H", "2i", 0.2488, 0.2956, 0.9014], ["H", "2i", 0.2525, 0.0484, 0.8581], ["H", "2i", 0.2653, 0.1936, 0.713], ["H", "2i", 0.2721, 0.4666, 0.103], ["H", "2i", 0.3659, 0.7276, 0.8788], ["H", "2i", 0.3817, 0.076, 0.2075], ["H", "2i", 0.4019, 0.6902, 0.0669], ["H", "2i", 0.4647, 0.6889, 0.2517], ["H", "2i", 0.5117, 0.8979, 0.0246], ["S", "2i", 0.0389, 0.0781, 0.3714], ["S", "2i", 0.2195, 0.3965, 0.5563], ["S", "2i", 0.2785, 0.85, 0.4431], ["S", "2i", 0.4636, 0.678, 0.6291]], "relaxed_in": "r²SCAN+rVV10", "starting_structure": "a measured one from the Crystallography Open Database"}, "values": {"electron_mass_mₑ": 4.2, "electron_masses_by_direction_mₑ": {"along b": 1.7, "at 2° from a": 8.6, "normal to the ab plane": "over 50"}, "electron_density_of_states_mass_mₑ": 5.5, "effective_density_of_conduction_states_at_300_K_per_cm3": 3.2e+20, "conduction_bottom_at": "Γ", "distance_to_the_next_conduction_band_eV": 0.09, "hole_mass_mₑ": 3.0, "hole_masses_by_direction_mₑ": {"at 4° from b": 1.2, "at 4° from a": 6.0, "normal to the ab plane": 48}, "hole_density_of_states_mass_mₑ": 3.4, "effective_density_of_valence_states_at_300_K_per_cm3": 1.6e+20, "valence_top_at": "Γ", "distance_to_the_next_valence_band_eV": 0.27}, "ground_state": {"method": "r²SCAN+rVV10", "program": "dft", "energy_above_hull_meV_per_atom": 156, "magnetic_order": "none"}, "notes_on_the_results": {"notes": ["Electrons, whose edge lies at Γ: 1.68 mₑ along b, 8.59 at 2° from a and 220 normal to the ab plane, with a harmonic mean of 4.20. Their density-of-states mass, with all bands and valleys, is 5.50 mₑ. At the edge's own wavevector, the next band lies 0.10 eV higher. Among the states within 0.1 eV of the edge, that vertical distance falls to about 0.09 eV.", "The remaining notes are on the crystal's structure and ground state.", "Its volume ends 7% smaller than in the measured structure from which it began. The calculation leaves out thermal and zero-point expansion."], "on_the_method": {"known_error": "We have no test on crystals of molecules or on bands as narrow as its electrons' and holes', whose masses depend strongly on the functional, and whose real carriers often hop as small polarons."}}, "run_times": {"this_property": ["r²SCAN+rVV10 single point with band energies, 5 runs (68 atoms, 16 k-points): from 16 s (bands at 43 k-points) to 2.0 min (bands at 278 k-points) on 16 vCPUs, summing to 6.1 min.", "BoltzTraP2, band interpolation and Boltzmann transport (68 atoms, 6 bands, 567 irreducible k-points): 6 s on 4 vCPUs (Intel Xeon).", "Together these used 98 vCPU-minutes."]}}